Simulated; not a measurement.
{"material": "amorphous Si₂₂Ge₂₀Te₅₈", "nominal_atomic_percent": {"Ge": 20.0, "Si": 22.0, "Te": 58.0}, "how_its_cells_were_made": "A learned potential (a NEP) cooled 6 melts of about 100 atoms (starting temperature 1200 K) at 0.7 K/ps, under 0.3 GPa, and another, PET-MAD, annealed them. VASP, in r²SCAN+rVV10 without spin, then relaxed each glass's atoms and volume at 0 K. The melts were cooled under a load, which was chosen to bring six trial glasses near their measured densities. So fast a quench leaves more disorder than a real glass has, and the composition may really crystallise or unmix.", "cell": "Number 2 of 6. One cell's values scatter about the glass's.", "atoms_in_the_cell": {"Ge": 20, "Si": 22, "Te": 58}, "structure": {"method": "A learned potential's quench, last relaxed in r²SCAN+rVV10 by our DFT code.", "cubic_cell_side_angstrom": 14.939, "positions_angstrom": {"Ge": [[12.26, 12.67, 4.67], [3.56, 10.41, 1.66], [14.3, 6.49, 1.39], [8.31, 10.0, 3.05], [12.66, 4.74, 1.55], [4.39, 13.57, 9.56], [0.73, 10.82, 4.34], [5.75, 0.65, 10.1], [8.62, 8.98, 12.06], [6.93, 2.09, 14.42], [0.07, 12.63, 1.21], [8.66, 12.74, 0.69], [3.36, 9.33, 14.25], [2.0, 5.11, 10.82], [5.47, 14.69, 6.21], [8.04, 0.38, 11.77], [3.14, 13.5, 3.43], [10.94, 13.49, 1.29], [4.04, 1.91, 11.33], [2.62, 1.92, 7.88]], "Si": [[8.97, 13.75, 4.57], [7.82, 6.41, 6.76], [11.15, 4.49, 9.22], [1.15, 6.16, 14.73], [9.85, 4.15, 14.42], [2.6, 10.19, 5.71], [14.88, 4.41, 4.37], [11.92, 1.2, 9.08], [6.35, 10.17, 9.81], [11.16, 14.39, 10.5], [10.0, 6.1, 5.89], [12.71, 12.67, 10.92], [5.17, 8.97, 12.64], [10.62, 5.54, 2.67], [14.57, 11.36, 7.87], [3.77, 3.26, 14.23], [14.93, 7.51, 13.14], [5.57, 7.68, 4.67], [9.66, 5.56, 10.64], [1.9, 3.98, 6.81], [12.16, 14.05, 14.25], [14.84, 13.68, 8.29]], "Te": [[12.81, 10.56, 9.51], [8.74, 10.18, 0.31], [0.9, 9.74, 2.03], [1.94, 10.36, 8.17], [12.2, 11.74, 13.2], [14.35, 4.03, 6.8], [7.92, 0.74, 5.72], [6.2, 5.25, 5.19], [11.69, 6.51, 7.72], [2.46, 4.04, 4.36], [6.58, 11.15, 12.21], [0.01, 13.86, 10.82], [8.88, 13.58, 9.87], [10.88, 0.08, 3.41], [4.45, 8.55, 10.23], [9.98, 11.92, 5.93], [3.05, 7.8, 5.06], [3.49, 6.84, 0.25], [4.37, 0.72, 3.96], [5.32, 3.44, 1.23], [13.8, 2.77, 2.8], [14.38, 6.83, 3.97], [12.3, 4.11, 14.02], [6.88, 7.21, 13.1], [6.24, 8.41, 2.38], [6.97, 14.16, 14.17], [3.59, 0.81, 13.61], [4.83, 4.26, 12.12], [8.65, 3.83, 12.22], [10.22, 3.94, 4.6], [13.05, 8.16, 14.76], [7.54, 5.54, 9.15], [5.29, 2.06, 7.88], [14.36, 0.1, 14.78], [0.51, 13.45, 3.97], [3.91, 12.44, 11.83], [3.01, 5.62, 8.31], [13.13, 0.14, 7.08], [2.32, 14.18, 7.48], [9.01, 6.12, 0.83], [13.54, 10.27, 5.79], [5.92, 12.01, 8.17], [4.44, 11.61, 4.79], [3.1, 13.0, 0.89], [8.66, 9.34, 9.4], [1.33, 9.59, 12.6], [9.93, 2.52, 8.2], [9.26, 2.12, 0.84], [13.05, 3.17, 10.27], [12.27, 11.42, 2.16], [6.97, 8.79, 6.46], [7.26, 12.83, 2.9], [10.87, 0.72, 12.72], [1.28, 3.67, 14.33], [1.62, 2.36, 10.28], [14.37, 6.42, 10.93], [10.49, 7.73, 3.99], [10.79, 7.4, 11.92]]}}, "density": {"method": "The volume that VASP's r²SCAN+rVV10 gave after the learned potential's quench.", "known_error": "It was about 4% under the measured density in 32 chalcogenide glasses and films.", "g_per_cm3": 4.72}, "thermal_conductivity": {"method": "Calculated by the harmonic theory of Allen and Feldman, in r²SCAN+rVV10 without spin, by our plane-wave PAW DFT code. That relaxed the cell's atoms again at its volume, to 0.003 eV/Å, and found its force constants by perturbation theory, at 300 eV and Γ. They were interpolated to 4×4×4 wavevectors, with the long-ranged forces of the Born charges. A mode's diffusivity sums its couplings to the others by the heat flux, and we gave that sum's delta function a Gaussian's standard deviation of 0.34 meV, which is four spacings of the lower half of the modes. The modes have Bose–Einstein statistics, and the structure is frozen at every temperature. Anharmonicity, the long free paths of sound waves, any electrons' heat and a film's interfaces are left out.", "known_error": "It usually reads low, and it failed its check on changes. For about 35 chalcogenide glasses and films at room temperature, it gave a median of about 0.75 of the measured value, and 0.6 to 1.15 for eight in ten. Most bulk selenides read about 0.7, as did Ge₂Sb₂Te₅, the best-measured film, while one laboratory's films and two Te-rich glasses mostly read high. It followed the changes among bulk Ge–Ga–Se glasses, but among like tellurides it did worse than assuming none. Other temperatures are unchecked, and many such glasses soften or crystallise below 600 K.", "at_300_k_w_per_m_k": 0.132, "along_x_y_and_z_at_300_k_w_per_m_k": [0.136, 0.114, 0.147], "by_temperature_w_per_m_k": {"100 K": 0.12, "150 K": 0.127, "200 K": 0.13, "250 K": 0.131, "300 K": 0.132, "400 K": 0.133, "500 K": 0.134, "600 K": 0.134}}, "dielectric_response": {"method": "Perturbation theory in r²SCAN+rVV10 by our DFT code, on one shifted k-point, with the ions' part from the harmonic modes at Γ. One soft mode can dominate that part in a cell.", "known_error": "These weren't checked against measurements, and defect levels in a quenched cell's gap can inflate them. In 99 chalcogenide cells the electronic constant was a median 6% above that of a method in VASP, and the static one 9%. In this cell, the program warned that the k-points may be too few for this response.", "electronic_dielectric_constant": 11.4, "static_dielectric_constant": 17.6, "mean_born_charges_e": {"Ge": 1.69, "Si": 1.75, "Te": -1.25}}, "run_times": ["r²SCAN+rVV10 relaxation, perturbation theory with a field and Allen–Feldman sums in our DFT code (100 atoms): 1,113 s on 16 vCPUs (AMD EPYC)."]}